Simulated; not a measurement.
{"title": "SiH₂Cl₂(g) + Cl* → H* + SiHCl₃(g), at a surface Ge atom on Cl-covered Ge(111)", "sort": "exchange with a surface group", "process": "epitaxy on Ge from the vapour, or its doping, pretreatment or contamination", "equation": "SiH₂Cl₂(g) + Cl* → H* + SiHCl₃(g)", "surface": "Cl-covered Ge(111): unreconstructed. Each dangling bond bears Cl. The site is a surface Ge atom. In the equation, * marks a group on the surface.", "molecules": ["dichlorosilane"], "series": [{"series": "exchange with a surface group, as the reaction changes (crystal: Ge; face: (111); cover of the other sites: Cl; at a surface Ge atom)", "what_changes": "the reaction", "here": "SiH₂Cl₂(g) + Cl* → H* + SiHCl₃(g)"}, {"series": "exchange with a surface group, as the crystal changes (reaction: SiH₂Cl₂(g) + Cl* → H* + SiHCl₃(g); face: (111); cover of the other sites: Cl)", "what_changes": "the crystal", "here": "Ge, at a surface Ge atom"}, {"series": "exchange with a surface group, as the face changes (reaction: SiH₂Cl₂(g) + Cl* → H* + SiHCl₃(g); crystal: Ge; cover of the other sites: Cl; at a surface Ge atom)", "what_changes": "the face", "here": "(111)"}], "method": {"slab": "The slab has 8 atomic layers, and was built at the bulk's r²SCAN+rVV10 lattice constants. Its lowest two layers are held, as is the underside's ending of H. The top's reconstruction and cover were chosen, and weren't tested against others. For this record DFT relaxed all but the 27 held atoms of the slab's 90 (Ge₇₂H₉Cl₉), in a periodic cell of 12.00 by 12.00 Å at 120° (1.25 nm²) that is 32.5 Å high.", "dft": "Plane-wave PAW DFT in our DFT code, with a cutoff of 510 eV (around which the plane waves fade out), a 2×2 mesh of k-points shifted from Γ by 0.5 and 0.5 of a step, Gaussian smearing of 0.02 eV and a dipole correction. Each gas is one molecule in a box, at the same cutoff. Structures were converged on r²SCAN+rVV10's own forces, to 0.03 eV/Å unless a doubt says otherwise, by our optimiser, in which a learned potential only chooses the next point. Each energy is then a single point with a search for lower electronic states, magnetic ones included. The values in HSE06-D3(BJ), rev-vdW-DF2 and RPBE are such single points on r²SCAN+rVV10's structures, and not those methods' own minima or saddles. RPBE has no dispersion term, so can put a state that dispersion binds, as it does a large adsorbed molecule, far too high.", "search": "Paths were searched with the potential PET-MAD (PET-MAD-S 1.6, learned from r²SCAN without spin), with D3(BJ) added. From 1 choice of reacting atoms it relaxed 111 poses with the bonds half made, tried to climb from 16 of them to saddles, and drove the bonds from 10 other starts, and found 12 paths, repeats included. 2 of the lowest paths were then tried in DFT. The record gives one that runs downhill from the gas if there is one, and otherwise the lowest, preferring those without side reactions. Each saddle has a negative curvature in DFT, and was followed down on both sides. A lower path, or another reaction altogether, may exist. Any barrier between the gas and the path's start wasn't searched for in DFT.", "clusters": "A value “on a cluster” is the slab's in HSE06-D3(BJ), plus the named method's less HSE06-D3(BJ)'s on H11Cl3Ge4Si, which is cut from each structure around the reacting atoms, with H on its 9 cut bonds. A gas is its own cluster. Those runs are our DFT code's, all-electron and scalar-relativistic, with the functionals in x2c-TZVPPall with added diffuse functions, and with no counterpoise correction. CCSD(T) is on restricted Hartree–Fock orbitals, with a frozen core and frozen natural orbitals, in x2c-TZVPPall, and MP2 adds the step to x2c-QZVPPall with diffuse functions, without extrapolating. Whatever the cluster leaves out, such as most of a molecule's binding by dispersion, stays the hybrid's. As a test of the cut, the change from r²SCAN+rVV10 to HSE06-D3(BJ) in the barrier differs by 0.00 eV between cluster and slab, or 0% of that value.", "zero_point_terms": "They are harmonic, from the vibrations of 10 atoms at and around the reacting bonds, with all the others held. Each is for r²SCAN+rVV10's own states, and needn't suit a method whose value is between others.", "warnings": "The optimiser's points go through the program's interface for dynamics, which can warn of a trajectory's energy whenever the search jumps to an unrelated structure. A real change of electronic state at a given structure shows against its single point, and is then listed as a doubt."}, "known_errors": ["This sort of step hasn't been checked against measurements. Where 17 of our saddles' energies from the gas were set against experiments, mostly for small molecules on silicon and metals, r²SCAN+rVV10 was off by 0.38 eV on average (70% of their mean size), and too low in 16. On the same structures the error was 0.30 eV (55%) in rev-vdW-DF2, 0.28 eV (51%) in RPBE.", "In 94 random steps of this kind, a second search with two to four times the tries found a path more than 0.1 eV lower, or one with no barrier, in 6, where barriers averaged 1.0 eV. Six slower ones hadn't ended, and neither search can find a mechanism that wasn't among its routes.", "On our structures, mostly of non-metals, VASP's single points repeated 133 of r²SCAN+rVV10's barriers to 0.008 eV on average (1% of their mean size), and 159 reaction energies to 0.012 eV (1%). A finer k-mesh moved such values by under 0.01 eV on average (under 1%), and by 0.17 eV at most.", "Energies are electronic ones, extrapolated to no smearing, with no zero-point, thermal or entropy terms and no spin–orbit coupling. They hold for this slab and coverage, and the slab's size wasn't varied for this case."], "reacting_bonds": {"site_and_mechanism": "the two bonds swap partners", "bonds_to_form": ["H94–Ge5", "Si91–Cl89"], "bonds_to_break": ["H94–Si91", "Ge5–Cl89"]}, "outcome": "One saddle was found on the path.", "values": [{"quantity": "barrier", "definition": "The energy of the saddle less that of the path's start.", "eV": {"r²SCAN+rVV10": 1.88, "CCSD(T) on a cluster": 2.22, "HSE06-D3(BJ)": 1.91, "rev-vdW-DF2": 1.77, "RPBE": 2.39, "ωB97M-V on a cluster": 2.14}, "agreement": "The slab's 3 methods with dispersion span 0.14 eV, or 7% of r²SCAN+rVV10's value.", "zero_point_term_to_add_eV": {"r²SCAN+rVV10": -0.05}}, {"quantity": "saddle's energy from the gas", "definition": "The energy of the saddle less that of the reactants apart. It's negative where the saddle lies below the gas's level.", "eV": {"r²SCAN+rVV10": 1.64, "CCSD(T) on a cluster": 1.93, "HSE06-D3(BJ)": 1.61, "rev-vdW-DF2": 1.55, "RPBE": 2.54, "ωB97M-V on a cluster": 1.85}, "agreement": "The slab's 3 methods with dispersion agree on the sign, and span 0.09 eV, or 5% of r²SCAN+rVV10's value. RPBE, without dispersion, has the same sign as r²SCAN+rVV10.", "zero_point_term_to_add_eV": {"r²SCAN+rVV10": -0.04}}, {"quantity": "reverse barrier", "definition": "The energy of the saddle less that of the path's end.", "eV": {"r²SCAN+rVV10": 2.25, "CCSD(T) on a cluster": 2.62, "HSE06-D3(BJ)": 2.29, "rev-vdW-DF2": 2.09, "RPBE": 2.82, "ωB97M-V on a cluster": 2.53}, "agreement": "The slab's 3 methods with dispersion span 0.20 eV, or 9% of r²SCAN+rVV10's value.", "zero_point_term_to_add_eV": {"r²SCAN+rVV10": -0.04}}, {"quantity": "largest rise", "definition": "Each method's own largest rise from one state to a later one, between the reactants and the products, among the states that it calculated. In r²SCAN+rVV10 it's from the path's start to the saddle.", "eV": {"r²SCAN+rVV10": 1.88, "CCSD(T) on a cluster": 2.22, "HSE06-D3(BJ)": 1.91, "rev-vdW-DF2": 1.77, "RPBE": 2.54, "ωB97M-V on a cluster": 2.14}, "agreement": "The slab's 3 methods with dispersion span 0.14 eV, or 7% of r²SCAN+rVV10's value.", "zero_point_term_to_add_eV": {"r²SCAN+rVV10": -0.05}}, {"quantity": "adsorption energy", "definition": "The energy of the path's start less that of the reactants apart. It's negative where the gas binds, before it reacts. Only places near the reacting sites were searched.", "eV": {"r²SCAN+rVV10": -0.24, "CCSD(T) on a cluster": -0.29, "HSE06-D3(BJ)": -0.3, "rev-vdW-DF2": -0.22, "RPBE": 0.14, "ωB97M-V on a cluster": -0.29}, "agreement": "The slab's 3 methods with dispersion agree on the sign, and span 0.08 eV, or 33% of r²SCAN+rVV10's value. RPBE, without dispersion, has the opposite sign to r²SCAN+rVV10.", "zero_point_term_to_add_eV": {"r²SCAN+rVV10": 0.01}}, {"quantity": "reaction energy", "definition": "The energy of the products apart less that of the reactants apart. It's negative where the step releases energy. The surface after was relaxed from this path's end, and may not be in its lowest form.", "eV": {"r²SCAN+rVV10": -0.34, "CCSD(T) on a cluster": -0.32, "HSE06-D3(BJ)": -0.28, "rev-vdW-DF2": -0.27, "RPBE": -0.45, "ωB97M-V on a cluster": -0.31}, "agreement": "The slab's 3 methods with dispersion agree on the sign, and span 0.07 eV, or 21% of r²SCAN+rVV10's value. RPBE, without dispersion, has the same sign as r²SCAN+rVV10.", "zero_point_term_to_add_eV": {"r²SCAN+rVV10": -0.01}}, {"quantity": "reaction energy before anything leaves", "definition": "The energy of the path's end less that of the reactants apart.", "eV": {"r²SCAN+rVV10": -0.62, "CCSD(T) on a cluster": -0.69, "HSE06-D3(BJ)": -0.68, "rev-vdW-DF2": -0.54, "RPBE": -0.28, "ωB97M-V on a cluster": -0.68}, "agreement": "The slab's 3 methods with dispersion agree on the sign, and span 0.14 eV, or 23% of r²SCAN+rVV10's value. RPBE, without dispersion, has the same sign as r²SCAN+rVV10.", "zero_point_term_to_add_eV": {"r²SCAN+rVV10": 0.0}}, {"quantity": "desorption energy of what leaves", "definition": "The energy of the products apart less that of the path's end. It includes the surface's relaxation afterwards, and no barrier to it was searched for.", "eV": {"r²SCAN+rVV10": 0.28, "CCSD(T) on a cluster": 0.37, "HSE06-D3(BJ)": 0.4, "rev-vdW-DF2": 0.27, "RPBE": -0.17, "ωB97M-V on a cluster": 0.37}, "agreement": "The slab's 3 methods with dispersion agree on the sign, and span 0.13 eV, or 46% of r²SCAN+rVV10's value. RPBE, without dispersion, has the opposite sign to r²SCAN+rVV10.", "zero_point_term_to_add_eV": {"r²SCAN+rVV10": -0.01}}], "rate_constants": {"about": "log₁₀ of rates in s⁻¹ over one saddle at one site, by harmonic transition-state theory. Each takes its method's energies, and r²SCAN+rVV10's quantum vibrations of the atoms that the zero-point terms cover, with those under 50 cm⁻¹ raised to that. The spread is that of the methods with dispersion. It isn't the whole error, since tunnelling, other paths, anharmonic motion and the other atoms' entropy are left out. None is given where a barrier is too low for the theory, or from a molecule that the method binds by under 3kT. They haven't been checked against measurements, and aren't rates of growth or etching.", "tables": [{"of": "From the gas over the saddle. It's for a free site and an ideal gas at 1 Torr, and holds while adsorbed molecules mostly desorb again. None is given where they would mostly fill the site.", "rates": [{"celsius": 300, "log10_per_second": {"r²SCAN+rVV10": -13.6, "CCSD(T) on a cluster": -16.2, "HSE06-D3(BJ)": -13.4, "rev-vdW-DF2": -12.8, "RPBE": -21.5, "ωB97M-V on a cluster": -15.5}, "spread_in_decades": 3.4}, {"celsius": 400, "log10_per_second": {"r²SCAN+rVV10": -11.4, "CCSD(T) on a cluster": -13.6, "HSE06-D3(BJ)": -11.2, "rev-vdW-DF2": -10.7, "RPBE": -18.2, "ωB97M-V on a cluster": -13.0}, "spread_in_decades": 2.9}, {"celsius": 500, "log10_per_second": {"r²SCAN+rVV10": -9.8, "CCSD(T) on a cluster": -11.6, "HSE06-D3(BJ)": -9.6, "rev-vdW-DF2": -9.2, "RPBE": -15.6, "ωB97M-V on a cluster": -11.2}, "spread_in_decades": 2.4}]}, {"of": "From the path's start over the saddle. The molecule can desorb instead, so this doesn't rank gases by how readily they react.", "rates": [{"celsius": 300, "log10_per_second": {"r²SCAN+rVV10": -4.7, "CCSD(T) on a cluster": -7.7, "HSE06-D3(BJ)": -5.0, "rev-vdW-DF2": -3.7, "RPBE": null, "ωB97M-V on a cluster": -7.0}, "spread_in_decades": 4.0}, {"celsius": 400, "log10_per_second": {"r²SCAN+rVV10": -2.3, "CCSD(T) on a cluster": -4.8, "HSE06-D3(BJ)": -2.6, "rev-vdW-DF2": -1.5, "RPBE": null, "ωB97M-V on a cluster": -4.3}, "spread_in_decades": 3.3}, {"celsius": 500, "log10_per_second": {"r²SCAN+rVV10": -0.6, "CCSD(T) on a cluster": -2.7, "HSE06-D3(BJ)": -0.8, "rev-vdW-DF2": 0.2, "RPBE": null, "ωB97M-V on a cluster": -2.3}, "spread_in_decades": 2.9}]}, {"of": "Backwards from the path's end over the saddle. The molecule can desorb instead, so this doesn't rank gases by how readily they react.", "rates": [{"celsius": 300, "log10_per_second": {"r²SCAN+rVV10": -7.5, "CCSD(T) on a cluster": -10.7, "HSE06-D3(BJ)": -7.8, "rev-vdW-DF2": -6.0, "RPBE": null, "ωB97M-V on a cluster": -9.9}, "spread_in_decades": 4.7}, {"celsius": 400, "log10_per_second": {"r²SCAN+rVV10": -4.6, "CCSD(T) on a cluster": -7.3, "HSE06-D3(BJ)": -4.8, "rev-vdW-DF2": -3.3, "RPBE": null, "ωB97M-V on a cluster": -6.6}, "spread_in_decades": 4.0}, {"celsius": 500, "log10_per_second": {"r²SCAN+rVV10": -2.4, "CCSD(T) on a cluster": -4.8, "HSE06-D3(BJ)": -2.7, "rev-vdW-DF2": -1.4, "RPBE": null, "ωB97M-V on a cluster": -4.2}, "spread_in_decades": 3.4}]}]}, "states": {"about": "All of these are r²SCAN+rVV10's, unless a key names another method. An atom's number is its place in the cell, and a bonded neighbour is any atom within about 1.3 times the sum of the covalent radii, which at a saddle can be a mere contact. Energies count from the surface before the step, with any arriving gas far away. An imaginary wavenumber is from DFT's curvature along a direction that the optimiser's model gave, so its size is a lower limit. Stiff vibrations are the harmonic ones above 1300 cm⁻¹, of the atoms around the reacting bonds alone. Bader's charges are left out where their basins were doubtful, and on a slab with covalent bonds between like atoms, where their signs can mislead. Löwdin's are on another scale, and are too positive by the electrons that their orbitals miss, as their mean shows. A slab's gap and edges are those of the whole thin slab at its k-points, surface states and underside included, so they aren't the material's own. Those points omit Γ, so they can overstate even the slab's gap, and serve only to compare states. Where a molecule has no bound empty level, its LUMO is a state of its box. The dipole is the whole cell's, and is positive where its positive end is on top.", "in_order": [{"state": "the surface before the step", "is": "a minimum", "lengths_Å": {"Ge5–Cl89": 2.15}, "bonded_neighbours_Å": {"Ge5": "Cl89 2.15, Ge18 2.44, Ge14 2.44, Ge17 2.44", "Cl89": "Ge5 2.15"}, "loewdin_charges_e": {"Ge5": 0.34, "Cl89": -0.19, "mean of all atoms": 0.03}, "gap_eV": {"r²SCAN+rVV10": 1.17, "HSE06-D3(BJ)": 1.54}, "band_edges_from_the_vacuum_eV": {"r²SCAN+rVV10": {"highest_filled": -6.24, "lowest_empty": -5.07}, "HSE06-D3(BJ)": {"highest_filled": -6.49, "lowest_empty": -4.95}}, "dipole_e_Å": -1.17}, {"state": "the arriving gas", "is": "a molecule of SiH₂Cl₂", "lengths_Å": {"H94–Si91": 1.47}, "stiff_vibrations_per_cm": [2268, 2280], "bonded_neighbours_Å": {"Si91": "H94 1.47, H95 1.47, Cl92 2.04, Cl93 2.04", "H94": "Si91 1.47"}, "loewdin_charges_e": {"Si91": 0.97, "H94": -0.08, "mean of all atoms": 0.07}, "homo_lumo_gap_eV": {"r²SCAN+rVV10": 7.38, "HSE06-D3(BJ)": 8.03}}, {"state": "the path's start", "is": "a minimum", "energy_eV": -0.24, "lengths_Å": {"H94–Ge5": 5.75, "Si91–Cl89": 4.06, "H94–Si91": 1.47, "Ge5–Cl89": 2.15}, "stiff_vibrations_per_cm": [2264, 2277], "bonded_neighbours_Å": {"Ge5": "Cl89 2.15, Ge18 2.43, Ge14 2.43, Ge17 2.44", "Cl89": "Ge5 2.15", "Si91": "H95 1.47, H94 1.47, Cl92 2.04, Cl93 2.04", "H94": "Si91 1.47"}, "loewdin_charges_e": {"Ge5": 0.34, "Cl89": -0.19, "Si91": 0.95, "H94": -0.09, "mean of all atoms": 0.03}, "gap_eV": {"r²SCAN+rVV10": 1.17, "HSE06-D3(BJ)": 1.54}, "dipole_e_Å": -1.1}, {"state": "the saddle", "is": "a saddle", "energy_eV": 1.64, "lengths_Å": {"H94–Ge5": 1.78, "Si91–Cl89": 2.35, "H94–Si91": 1.77, "Ge5–Cl89": 2.47}, "angles_deg": {"Si91–H94–Ge5": 133, "Cl89–Ge5–H94": 69, "H94–Si91–Cl89": 73, "Ge5–Cl89–Si91": 85}, "imaginary_wavenumber_per_cm": 376, "stiff_vibrations_per_cm": [1332, 2236], "bonded_neighbours_Å": {"Ge5": "H94 1.78, Ge14 2.47, Ge17 2.47, Ge18 2.53, Cl89 2.47", "Cl89": "Si91 2.35, Ge5 2.47", "Si91": "H95 1.47, H94 1.77, Cl92 2.04, Cl93 2.04, Cl89 2.35", "H94": "Si91 1.77, Ge5 1.78"}, "loewdin_charges_e": {"Ge5": 0.31, "Cl89": -0.18, "Si91": 0.98, "H94": -0.14, "mean of all atoms": 0.03}, "gap_eV": {"r²SCAN+rVV10": 0.93, "HSE06-D3(BJ)": 1.31}, "dipole_e_Å": -1.17}, {"state": "the path's end", "is": "a minimum", "energy_eV": -0.62, "lengths_Å": {"H94–Ge5": 1.53, "Si91–Cl89": 2.03, "H94–Si91": 3.25, "Ge5–Cl89": 4.4}, "stiff_vibrations_per_cm": [2114, 2317], "bonded_neighbours_Å": {"Ge5": "H94 1.53, Ge18 2.43, Ge14 2.43, Ge17 2.43", "Cl89": "Si91 2.03", "Si91": "H95 1.46, Cl92 2.03, Cl93 2.03, Cl89 2.03", "H94": "Ge5 1.53"}, "loewdin_charges_e": {"Ge5": 0.13, "Cl89": -0.22, "Si91": 1.07, "H94": 0.01, "mean of all atoms": 0.03}, "gap_eV": {"r²SCAN+rVV10": 1.2, "HSE06-D3(BJ)": 1.56}, "dipole_e_Å": -1.18}, {"state": "the surface after the step", "is": "a minimum", "lengths_Å": {"H94–Ge5": 1.53}, "stiff_vibrations_per_cm": [2105], "bonded_neighbours_Å": {"Ge5": "H94 1.53, Ge18 2.43, Ge14 2.43, Ge17 2.43", "H94": "Ge5 1.53"}, "loewdin_charges_e": {"Ge5": 0.14, "H94": 0.03, "mean of all atoms": 0.03}, "gap_eV": {"r²SCAN+rVV10": 1.2, "HSE06-D3(BJ)": 1.56}, "band_edges_from_the_vacuum_eV": {"r²SCAN+rVV10": {"highest_filled": -6.16, "lowest_empty": -4.96}, "HSE06-D3(BJ)": {"highest_filled": -6.4, "lowest_empty": -4.83}}, "dipole_e_Å": -1.1}, {"state": "the leaving gas", "is": "a molecule of SiHCl₃", "lengths_Å": {"Si91–Cl89": 2.03}, "stiff_vibrations_per_cm": [2303], "bonded_neighbours_Å": {"Cl89": "Si91 2.03", "Si91": "H95 1.47, Cl89 2.03, Cl93 2.03, Cl92 2.03"}, "loewdin_charges_e": {"Cl89": -0.22, "Si91": 1.09, "mean of all atoms": 0.07}, "homo_lumo_gap_eV": {"r²SCAN+rVV10": 7.45, "HSE06-D3(BJ)": 8.21}}]}, "structures": {"about": "Positions in Å of the reacting groups and the atoms that hold them, with the vacuum along +z. The slab is periodic in its plane, so two bonded atoms may be printed a cell apart. The minima and saddles are r²SCAN+rVV10's.", "the path's start": "Ge5 2.01 5.76 18.10; Ge14 2.01 3.45 17.32; Ge17 0.01 6.92 17.32; Ge18 4.01 6.92 17.32; Cl89 2.02 5.76 20.25; Si91 0.07 4.61 23.62; Cl92 1.84 3.68 23.23; Cl93 0.22 6.61 23.27; H94 -0.96 4.05 22.72; H95 -0.26 4.41 25.04", "the saddle": "Ge5 1.87 5.68 18.39; Ge14 2.00 3.44 17.37; Ge17 -0.01 6.92 17.37; Ge18 3.90 6.85 17.43; Cl89 2.92 6.33 20.52; Si91 1.09 5.24 21.51; Cl92 2.29 3.97 22.56; Cl93 0.57 6.90 22.59; H94 0.89 5.11 19.76; H95 -0.18 4.50 21.47", "the path's end": "Ge5 2.02 5.77 18.16; Ge14 2.01 3.49 17.33; Ge17 0.04 6.91 17.33; Ge18 3.99 6.91 17.30; Cl89 2.88 6.32 22.44; Si91 1.17 5.28 22.77; Cl92 1.59 3.56 23.77; Cl93 -0.13 6.41 23.84; H94 2.06 5.79 19.69; H95 0.56 4.94 21.48"}, "run_times": ["relaxations with the learned potential PET-MAD and D3(BJ) (90 atoms): 25 s on 8 vCPUs (AMD EPYC).", "search for the step's paths with the learned potential PET-MAD and D3(BJ) (95 atoms): 1,196 s on 16 vCPUs (AMD EPYC).", "r²SCAN+rVV10 relaxation in our DFT code, with the learned potential PET-MAD choosing the steps, 4 runs (90 to 95 atoms): 63 to 364 s each on 16 vCPUs (AMD EPYC, Intel Xeon).", "r²SCAN+rVV10 single point in our DFT code, with a search for lower electronic states, 7 runs (90 to 95 atoms): 148 to 577 s each on 16 vCPUs (AMD EPYC, Intel Xeon, Intel Xeon 6975P-C).", "r²SCAN+rVV10 relaxation of a molecule in our DFT code, with the learned potential PET-MAD choosing the steps, 2 runs (5 atoms): 17 to 30 s each on 8 vCPUs (AMD EPYC, AMD EPYC 9755).", "r²SCAN+rVV10 single point of a molecule in our DFT code, with a search for lower electronic states, 2 runs (5 atoms): 21 to 67 s each on 8 vCPUs (AMD EPYC, AMD EPYC 9755).", "r²SCAN+rVV10 search for saddles and their ends in our DFT code, with the learned potential PET-MAD choosing the steps (95 atoms): 1,275 s on 16 vCPUs (AMD EPYC).", "rev-vdW-DF2 single point of a molecule in our DFT code, with a search for lower electronic states, 2 runs (5 atoms): 11 to 26 s each on 8 vCPUs (AMD EPYC, Intel Xeon).", "RPBE single point of a molecule in our DFT code, with a search for lower electronic states, 2 runs (5 atoms): 7 to 14 s each on 8 vCPUs (AMD EPYC, Intel Xeon).", "HSE06-D3(BJ) single point of a molecule in our DFT code, with a search for lower electronic states, 2 runs (5 atoms): 16 to 27 s each on 8 vCPUs (AMD EPYC, Intel Xeon).", "rev-vdW-DF2 single point in our DFT code, with a search for lower electronic states (90 atoms): 441 s on 16 vCPUs (AMD EPYC 9755).", "RPBE single point in our DFT code, with a search for lower electronic states (90 atoms): 308 s on 16 vCPUs (Intel Xeon).", "HSE06-D3(BJ) single point in our DFT code, with a search for lower electronic states (90 atoms): 1,085 s on 16 vCPUs (Intel Xeon).", "rev-vdW-DF2 single points on 4 structures in our DFT code, with a search for lower electronic states (95 atoms): 845 s on 16 vCPUs (AMD EPYC).", "RPBE single points on 4 structures in our DFT code, with a search for lower electronic states (95 atoms): 605 s on 16 vCPUs (AMD EPYC).", "HSE06-D3(BJ) single points on 4 structures in our DFT code, with a search for lower electronic states (95 atoms): 4,649 s on 16 vCPUs (AMD EPYC).", "r²SCAN+rVV10 force constants by finite differences in our DFT code, 5 runs (90 to 95 atoms): 986 to 2,996 s each on 16 vCPUs (Intel Xeon).", "r²SCAN+rVV10 force constants by finite differences in our DFT code, 2 runs (5 atoms): 58 to 142 s each on 8 vCPUs (AMD EPYC, Intel Xeon).", "single points of a molecule or a capped cluster in HSE06-D3(BJ), ωB97M-V, r²SCAN+rVV10, in a triple-zeta basis, in our DFT code, 7 runs (5 to 19 atoms): 3 to 39 s each on 8 vCPUs (AMD EPYC, AMD EPYC 9755, Intel Xeon).", "CCSD(T) of a molecule or a capped cluster in a triple-zeta basis, with MP2 in a quadruple-zeta one, in our DFT code, 2 runs (14 atoms): 33 to 104 s each on 16 vCPUs (AMD EPYC, Intel Xeon).", "CCSD(T) of a molecule or a capped cluster in a triple-zeta basis, with MP2 in a quadruple-zeta one, in our DFT code, 2 runs (5 atoms): 5 to 14 s each on 8 vCPUs (AMD EPYC, Intel Xeon).", "CCSD(T) of a molecule or a capped cluster in a triple-zeta basis, with MP2 in a quadruple-zeta one, in our DFT code, 3 runs (19 atoms): 66 to 95 s each on 32 vCPUs (AMD EPYC, AMD EPYC 9755)."]}